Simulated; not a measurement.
{"formula": "AgPbScF6", "space_group": "P-31c", "property": "Bader charges", "method": {"name": "r²SCAN, with Bader's analysis of the density", "program": "our DFT code", "known_error": "In our tests on over 100 crystals, our DFT code's and VASP's mean charges of an element differed by 0.01 e in the median, and by about 0.3 e at most, in perchlorates, where our DFT code's match a calculation with all the electrons."}, "notes": ["A Bader charge is not an oxidation state: in a salt it's usually smaller, and in an alloy it also counts how the atoms share the space.", "Our own script averages the atoms' charges, and gives any maximum of the density on a bond between two like atoms of a non-metal or metalloid to those atoms.", "The values leave out spin–orbit coupling.", "The remaining notes are on the crystal's structure and ground state.", "r²SCAN puts Cu's and Ag's filled d levels too high, so such a compound's gap is typically 1 to 2 eV too narrow, and can close.", "With spin–orbit coupling a gap in r²SCAN is usually too narrow, so it needn't be nearer the real one than the gap without."], "structure": {"cell": {"a": 5.876, "c": 9.986}, "sites": [["Ag", "2c", "1/3", "2/3", 0.25], ["Pb", "2b", 0, 0, 0], ["Sc", "2d", "2/3", "1/3", 0.25], ["F", "12i", 0.055, 0.3757, 0.6359]], "relaxed_in": "r²SCAN", "starting_structure": "a calculated one from the Alexandria database"}, "values": {"mean_charges_e": {"Ag": 0.79, "Pb": 1.66, "Sc": 2.25, "F": -0.78}, "mean_basin_volumes_Å3": {"Ag": 20.9, "Pb": 22.8, "Sc": 8.1, "F": 16.2}}, "ground_state": {"method": "r²SCAN", "program": "our DFT code", "energy_above_hull_meV_per_atom": 48, "magnetic_order": "none"}, "run_times": {"this_property": ["Our DFT code, r²SCAN single point with Bader charges (18 atoms, 196 k-points): 36 s on 4 vCPUs (Intel Xeon)."]}}